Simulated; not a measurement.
{"formula": "AlHSe", "space_group": "Pnnm", "property": "spin–orbit splittings at the band edges", "method": {"name": "r²SCAN with spin–orbit coupling", "program": "our DFT code", "known_error": "In our tests on 11 semiconductors with no atom heavier than tellurium, r²SCAN's split-off energies were typically 5% under the measured ones (in Carrier and Wei, arXiv:cond-mat/0403409), while its gaps are usually too narrow, and its spin splittings have had only one test against measurement (Sakano et al., arXiv:1205.3005)."}, "notes": ["The bands, and so the gap, were made self-consistent with spin–orbit coupling, with no atom moved.", "The crystal has an inversion, which with time reversal keeps every level twofold, so no band's spins are split.", "Coordinates of k are in the reciprocal axes of the conventional cell.", "The remaining notes are on the crystal's structure and ground state.", "The gap in r²SCAN+rVV10 is typically 20 to 30% too narrow, by our tests."], "structure": {"cell": {"a": 4.972, "b": 11.908, "c": 3.808}, "sites": [["Al", "4g", 0.0135, 0.1612, 0], ["H", "4g", 0.2267, 0.0634, 0], ["Se", "4g", 0.2108, 0.3488, 0]], "relaxed_in": "r²SCAN+rVV10", "starting_structure": "a calculated one, made by putting other elements into a structure from the Materials Project or the Crystallography Open Database and relaxing it with the learned potential PET-OMat"}, "values": {"r²SCAN_gap_without_the_coupling_eV": 3.59, "r²SCAN_gap_with_the_coupling_eV": 3.57, "valence_top_at": "Γ", "conduction_bottom_at": "near k = (0, 0, 0.42)", "valence_spin_splitting_meV": 0, "valence_spin_splitting_coefficient_α_eV_Å": 0, "conduction_spin_splitting_meV": 0, "conduction_spin_splitting_coefficient_α_eV_Å": 0}, "ground_state": {"method": "r²SCAN+rVV10", "program": "our DFT code", "energy_above_hull_meV_per_atom": 32, "magnetic_order": "none"}, "repeats": [{"of": "a study of the band edges with spin–orbit coupling", "report": ["VASP calculated the crystal again in r²SCAN with spin–orbit coupling, self-consistently and with no atom moved. VASP's levels were taken at the k-points of our DFT code's edges. The bands without the coupling are our DFT code's.", "Band gap with the coupling: 3.56 eV, indirect, from Γ to a point near k = (0, 0, 0.42). At the valence edge's k-point the direct gap is only 82 meV wider. Here k is in the reciprocal axes of the conventional cell.", "Without the coupling, neither edge is a threefold level that lies clear of the other bands, so no split-off energy is given.", "The crystal has an inversion, which with time reversal keeps every level twofold, so no band's spins are split."]}], "notes_on_the_results": {"notes": ["Without the coupling, neither edge is a threefold level that lies clear of the other bands, so no split-off energy is given."]}, "run_times": {"this_property": ["Our DFT code, r²SCAN single point, 2 runs (12 atoms): 5 s (40 k-points) and 13 s (160 k-points) on 4 vCPUs (Intel Xeon).", "Our DFT code, r²SCAN single point with band energies (12 atoms, 40 k-points, bands at 87 k-points): 6 s on 16 vCPUs (Intel Xeon).", "Our DFT code, r²SCAN single point with band energies (12 atoms, 40 k-points, bands at 16 k-points): 6 s on 4 vCPUs (Intel Xeon).", "Our DFT code, r²SCAN+SOC single point with band energies (12 atoms, 40 k-points, with a search for the band edges over many further k-points): 10 s on 16 vCPUs (Intel Xeon).", "Together these used 5.9 vCPU-minutes."]}}